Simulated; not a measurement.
{"formula": "YNbO4", "space_group": "P2/c", "property": "refractive index and optical absorption", "method": {"name": "r²SCAN by independent particles, moved to HSE06's gap, without excitons, local fields, phonons or spin–orbit coupling", "program": "dft", "known_error": "In our tests on 54 crystals with direct gaps over 1.2 eV, it missed the refractive index measured below the gap by 3% on average, while Abbe numbers were about a quarter too high, and absorption near the edge was often only half the measured."}, "notes": ["The onsets share the error of HSE06's gap. In our tests on 35 oxides of early transition metals to which it gave over 4 eV, HSE06's gap was always wider than the measured one, mostly an edge of absorption, by 1.0 eV on average.", "The remaining notes are on the crystal's structure and ground state.", "In a wide-gap oxide of Ti, V, Nb, Ta, Mo or W, the gap in r²SCAN is typically 0 to 15% below the measured edge of absorption, by our tests."], "structure": {"cell": {"a": 5.106, "b": 5.43, "c": 5.313, "beta": 95.66}, "sites": [["Y", "2e", 0, 0.2408, 0.25], ["Nb", "2f", 0.5, 0.7039, 0.25], ["O", "4g", 0.2533, 0.0792, 0.5948], ["O", "4g", 0.2639, 0.4401, 0.9802]], "relaxed_in": "r²SCAN", "starting_structure": "a calculated one from the Alexandria database"}, "values": {"refractive_index_at_long_wavelengths": 2.1, "electronic_permittivity": 4.42, "refractive_index_at_589_nm": 2.15, "refractive_index_at_589_nm_by_polarisation": {"at 11° from c": 2.09, "along b": 2.12, "at 17° from a": 2.23}, "birefringence_at_long_wavelengths": 0.125, "birefringence_at_589_nm": 0.137, "abbe_number": 36, "onset_of_direct_absorption_at_1_per_μm_eV": 5.42, "onset_above_band_gap_eV": 0.44, "onset_of_direct_absorption_at_10_per_μm_eV": 5.75, "direct_absorption_at_589_nm_per_μm": 0, "efficiency_of_an_ideal_solar_cell_0.5_μm_thick_by_direct_absorption_percent": 0.0}, "ground_state": {"method": "r²SCAN", "program": "dft", "energy_above_hull_meV_per_atom": 0, "magnetic_order": "none"}, "notes_on_the_results": {"notes": ["Every transition is moved up by 1.14 eV, which makes the least direct gap 5.33 eV, as in HSE06. The band gap in HSE06 is 4.98 eV, and without phonons nothing is absorbed between the two.", "The transition across r²SCAN's least direct gap, at Γ, is weak: its Kane energy 2|p|²/m is 0.04 eV, as a mean over polarisations. The first transition at that point whose mean Kane energy is 1 eV or more lies 0.79 eV higher.", "Some polarisation reaches 1 per μm at 5.37 eV, and at 5.50 eV all of them do, a spread of 0.13 eV. The first polarisation lies at 14° from c and the last at 42° from a, 68° apart.", "Up to 12 eV, the mean ε₂, smoothed, has peaks of 6.4 at 6.5 eV and 6.5 at 10.3 eV."]}, "run_times": {"this_property": ["HSE06 single point with band energies (12 atoms, 36 k-points, bands at 10 k-points): 14 s on 16 vCPUs (AMD EPYC).", "r²SCAN single point with independent-particle optics, 2 runs (12 atoms, 126 k-points): 20 s (1 k-point for the optics, 41 empty bands) and 4.0 min (54 empty bands) on 4 vCPUs (AMD EPYC).", "Together these used 21 vCPU-minutes."]}}